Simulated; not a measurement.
{"formula": "CaCrF6", "space_group": "R-3", "property": "band gap", "method": {"name": "HSE06, without phonons or spin–orbit coupling", "program": "dft", "known_error": "In our tests on 44 magnetic insulators of 3d metals, HSE06 missed the measured gap, mostly an edge of absorption, by 0.7 eV on average, and was usually too wide."}, "notes": ["The least direct gap is taken within one spin.", "Excitations within a partly filled d shell can absorb light far below this gap.", "Coordinates of k are in the reciprocal axes of the conventional cell.", "The remaining notes are on the crystal's structure and ground state.", "r²SCAN+U can choose the wrong magnetic order, or give one to a crystal that really has none."], "caution": "The crystal's structure or ground state is in some doubt; see the notes after the results.", "values": {"band_gap_eV": 3.22, "gap_type": "indirect", "valence_top_at": "zone-boundary point k = (0.5, 0, 0.5)", "conduction_bottom_at": "Γ", "least_direct_gap_eV": 3.35, "least_direct_gap_at": "zone-boundary point k = (0.5, 0, 0.5)", "sizes_of_the_largest_moments_within_atomic_spheres_μB": {"Cr": 1.64}}, "structure": {"cell": {"a": 5.271, "c": 14.246}, "sites": [["Ca", "3a", 0, 0, 0], ["Cr", "3b", 0, 0, 0.5], ["F", "18f", -0.0187, 0.2721, 0.4255]], "relaxed_in": "r²SCAN+U (U = 1 eV on Cr)", "starting_structure": "a measured one from the Crystallography Open Database"}, "ground_state": {"method": "r²SCAN+U", "program": "dft", "energy_above_hull_meV_per_atom": 0, "band_gap_eV": 1.12, "magnetic_order": "ferromagnetic", "kind_of_order_is_decided_in_this_method": false}, "notes_on_the_results": {"notes": ["Both edges belong to the majority spin.", "The remaining notes are on the crystal's structure and ground state.", "The magnetic order is undecided, since the lowest states are too close to rank with confidence.", "The gap depends on the order: in r²SCAN+U and on the same k-points, another state, with opposed spins and no net moment, has a gap that is 0.10 eV wider."]}, "run_times": {"this_property": ["HSE06 single point (8 atoms, 4×4×4 k-mesh, spin-polarised): 18 s on 16 vCPUs (Intel Xeon)."]}}